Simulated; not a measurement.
{"formula": "MoSi", "space_group": "P2_13", "property": "Bader charges", "method": {"name": "r²SCAN, with Bader's analysis of the density", "program": "our DFT code", "known_error": "In our tests on over 100 crystals, our DFT code's and VASP's mean charges of an element differed by 0.01 e in the median, and by about 0.3 e at most, in perchlorates, where our DFT code's match a calculation with all the electrons."}, "notes": ["A Bader charge is not an oxidation state: in a salt it's usually smaller, and in an alloy it also counts how the atoms share the space.", "Our own script averages the atoms' charges, and gives any maximum of the density on a bond between two like atoms of a non-metal or metalloid to those atoms.", "Electrons between the atoms, as in an electride, count as an atom's unless the density has a maximum there."], "caution": "The crystal's structure or ground state is in some doubt; see the notes after the results.", "structure": {"cell": {"a": 4.858}, "sites": [["Mo", "4a", 0.3633, 0.3633, 0.3633], ["Si", "4a", 0.6519, 0.6519, 0.6519]], "relaxed_in": "r²SCAN", "starting_structure": "a calculated one from the Alexandria database"}, "values": {"mean_charges_e": {"Mo": 0.29, "Si": -0.29}, "mean_basin_volumes_Å3": {"Mo": 14.7, "Si": 13.9}}, "ground_state": {"method": "r²SCAN", "program": "our DFT code", "energy_above_hull_meV_per_atom": 107, "magnetic_order": "none"}, "notes_on_the_results": {"notes": ["The remaining notes are on the crystal's structure and ground state.", "Another structure of this formula, one from Alexandria in space group P4/nmm, lies 50 meV per atom below the crystal."]}, "run_times": {"this_property": ["Our DFT code, r²SCAN single point with Bader charges (8 atoms, 686 k-points): 57 s on 4 vCPUs (Intel Xeon)."]}}